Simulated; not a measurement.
{"formula": "TiV7O12", "space_group": "P1", "property": "magnetic ground state among collinear orders", "method": {"name": "r²SCAN+U (U = 1.4 eV on Ti and 1 eV on V)", "program": "dft", "known_error": "On oxides and halides with a U in our tests, it told rightly whether a magnet has a net moment or is an antiferromagnet in 158 of 184, missed measured ordered moments by 0.3 μB on average, and gave an order to 10 of 11 that really have none. Its competing phases and elements may have used one too. Put on one zero, their energies agreed within 0.13 meV per atom in nine of ten, but about one magnetic run in fifty ended in another state."}, "notes": ["The moments are spins alone, and a site's is that within a sphere whose radius is about 0.4 of its atom's shortest bond.", "A label such as V1 counts that element's sites, in the structure's order.", "In our tests on oxides, the gap in r²SCAN with a U missed measured ones by 0.5 eV on average, and was about as often too wide as too narrow."], "caution": "Some of these results are doubtful; see the notes after them.", "structure": {"cell": {"a": 5.021, "b": 5.482, "c": 7.461, "alpha": 96.56, "beta": 90, "gamma": 89.73}, "sites": [["Ti", "1a", -0.0074, 0.0037, -0.0022], ["V", "1a", -0.0054, 0.4114, 0.2979], ["V", "1a", 0.4973, 0.5171, 0.4896], ["V", "1a", 0.4956, 0.9069, 0.7904], ["V", "1a", 0.4953, 0.5067, 0.9921], ["V", "1a", 0.501, 0.9005, 0.3005], ["V", "1a", 0.9962, 0.0157, 0.4921], ["V", "1a", 0.9969, 0.4061, 0.7929], ["O", "1a", 0.1491, 0.3611, 0.5505], ["O", "1a", 0.1451, 0.0566, 0.2317], ["O", "1a", 0.1806, 0.7122, 0.8986], ["O", "1a", 0.3058, 0.2001, 0.8969], ["O", "1a", 0.3403, 0.8668, 0.5503], ["O", "1a", 0.3396, 0.5507, 0.2338], ["O", "1a", 0.6445, 0.5582, 0.7438], ["O", "1a", 0.6611, 0.8626, 0.043], ["O", "1a", 0.6918, 0.2111, 0.3935], ["O", "1a", 0.8144, 0.7117, 0.3956], ["O", "1a", 0.8499, 0.0586, 0.7451], ["O", "1a", 0.843, 0.3559, 0.0405]], "relaxed_in": "r²SCAN+U (U = 1.4 eV on Ti and 1 eV on V)", "starting_structure": "a guess, made by putting other elements into another crystal's structure, and relaxing or resizing it with learned potentials"}, "values": {"magnetic_order": "antiferromagnetic", "kind_of_order_is_decided_in_this_method": true, "net_moment_μB_per_formula_unit": 0.0, "site_moments_μB": {"V1": [1.54, -1.54], "V2": [1.67, -1.67], "V3": [1.51, -1.51], "V4": [1.5, -1.5], "V5": [1.77, -1.77], "V6": [1.54, -1.54], "V7": [1.49, -1.49], "O10": [0.03, -0.03]}, "list_of_orders": [{"order": "spins opposed in none of the V3–V4 pairs at 2.69 Å, all of the V2–V5 pairs at 2.74 Å, none of the V1–V6 pairs at 2.80 Å, all of the V5–V6 pairs at 2.90 Å, all of the V1–V2 pairs at 2.94 Å, none of the V2–V6 pairs at 3.71 Å, half of the V1–V7 pairs at 3.71 Å, 2/3 of the V3–V7 pairs at 3.72 Å, all of the V2–V6 pairs at 3.74 Å, all at 3.76 Å and none of the V3–V7 pairs at 3.76 Å", "energy_meV_per_magnetic_atom": -10.0}, {"order": "spins opposed in none of the V3–V4 pairs at 2.69 Å, none of the V2–V5 pairs at 2.74 Å, all of the V1–V6 pairs at 2.80 Å, none of the V5–V6 pairs at 2.90 Å, all of the V1–V2 pairs at 2.94 Å, none of the V2–V6 pairs at 3.71 Å, half of the V1–V7 pairs at 3.71 Å, all of the V3–V7 pairs at 3.72 Å, none of the V2–V6 pairs at 3.74 Å, none at 3.76 Å and all of the V3–V7 pairs at 3.76 Å", "energy_meV_per_magnetic_atom": -8.2}, {"order": "spins opposed in none of the V3–V4 pairs at 2.69 Å, none of the V2–V5 pairs at 2.74 Å, none of the V1–V6 pairs at 2.80 Å, all of the V5–V6 pairs at 2.90 Å, all of the V1–V2 pairs at 2.94 Å, all of the V2–V6 pairs at 3.71 Å, half of the V1–V7 pairs at 3.71 Å, all of the V3–V7 pairs at 3.72 Å, all of the V2–V6 pairs at 3.74 Å, all at 3.76 Å and all of the V3–V7 pairs at 3.76 Å", "energy_meV_per_magnetic_atom": -8.1}, {"order": "the ground state's order (spins opposed in none of the V3–V4 pairs at 2.69 Å, none of the V2–V5 pairs at 2.74 Å, none of the V1–V6 pairs at 2.80 Å, none of the V5–V6 pairs at 2.90 Å, all of the V1–V2 pairs at 2.94 Å, half of the V2–V6 pairs at 3.71 Å, half of the V1–V7 pairs at 3.71 Å, 1/3 of the V3–V7 pairs at 3.72 Å, all of the V2–V6 pairs at 3.74 Å, none at 3.76 Å and all of the V3–V7 pairs at 3.76 Å)", "energy_meV_per_magnetic_atom": -5.6}, {"order": "parallel spins", "energy_meV_per_magnetic_atom": 0}, {"order": "spins opposed in all of the V3–V4 pairs at 2.69 Å, none of the V2–V5 pairs at 2.74 Å, all of the V1–V6 pairs at 2.80 Å, none of the V5–V6 pairs at 2.90 Å, all of the V1–V2 pairs at 2.94 Å, none of the V2–V6 pairs at 3.71 Å, none of the V1–V7 pairs at 3.71 Å, all of the V3–V7 pairs at 3.72 Å, none of the V2–V6 pairs at 3.74 Å, none at 3.76 Å and all of the V3–V7 pairs at 3.76 Å", "energy_meV_per_magnetic_atom": 22}]}, "ground_state": {"method": "r²SCAN+U", "program": "dft", "energy_above_hull_meV_per_atom": 1}, "notes_on_the_results": {"notes": ["By their coarse meshes of k-points, the list's energies can be several meV off.", "Spins are parallel out to 2.90 Å, and opposed in all of the V1–V2 pairs at 2.93 Å and in half of the V4–V7 pairs at 2.94 Å.", "This is the lowest state found from 50 collinear starts. The list's distances and energies, per V, are from rougher runs with fewer k-points, on the structure relaxed from parallel spins. With the two compared states relaxed and with the full k-points, this state lies 21 meV per V below parallel spins. The order that is lowest in the list ends 2.1 meV per V above this one. The list leaves out further states, from −7.4 up.", "This order ends lower than in the list, after a relaxation that strains the crystal by up to 1.1% and shifts atoms by up to 0.08 Å.", "The electrons with a U may settle in several states, and this is the lowest that a search found in this cell."]}}